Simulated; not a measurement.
{"material": "amorphous SiO₂/largely crystalline HfO₂ with an oxide layer of 75% W and 25% Ce", "family": "dipole layers between amorphous silica and largely crystalline hafnia", "design": {"dopant": "W", "codopant": "Ce", "share": 25}, "added_cations_1e14_per_cm2": {"Ce": 1.81, "W": 5.44}, "method": "Learned potentials made this structure. NEP89 quenched the two films, and PET-MAD relaxed them, and then, with every mass set to 25 u, melted the middle of the stack at 5000 K, held it at 3200 K for 4.5 ps, cooled it to 1400 K in 9 ps and then to 100 K, and relaxed it. r²SCAN at 500 eV (PAW, Γ point, dipole correction) then relaxed it for up to 12 steps, towards 0.12 eV/Å. Atoms tagged 0 stayed where the potentials put them, and those tagged 2 moved as one body. The undoped stacks' and crystalline oxides' values were calculated beforehand in the DFT code, with the same PAW files. A threshold shift is the vacuum step of a blank, which is the same stack with a layer of HfO₂, less this stack's.", "check_against_measurements": "This method missed its check: for six elements, differences between mean shifts were 0.32 V off, where 0.25 was allowed and predicting no change gives 0.44. That supports a large change's direction, and not its size. The other quantities are unchecked. No measured shift was compared for Ce. No measured shift was compared for W.", "limits": "There is no silicon channel, gate metal or fixed charge, and the layer was put at the interface by hand. The potentials have no explicit long-range electrostatics. PET-MAD's energies favour large dipoles more than r²SCAN's do, so it probably exaggerates differences between layers. The slab's free faces can set its gap. The melt's height is fixed by an assumed volume for each oxide, which the added thickness mostly repeats.", "note": "This is one small glass. Its step scatters from glass to glass by 0.6 to 1.2 V, depending on the layer, so only the mean of many is a prediction. A state's shares are as the DFT code divides it among the atoms, and another division would give other shares.", "zero_of_the_shifts": "The blank only adds HfO₂ to HfO₂, which should shift nothing, yet its vacuum step lies 0.26 ± 0.05 V from that of the stack with no layer, for an unknown cause. So the zero of these shifts is unsure by about that much, and those from the blank were mostly more negative than the measured ones.", "threshold_shift_of_all_cells_V": {"mean": -0.38, "standard_error": 0.066, "cells": 123, "mean_from_the_stack_with_no_layer": -0.108}, "left_out_of_the_mean_because": "the gap was under 0.2 eV", "r2SCAN": {"vacuum_step_hafnia_less_silica_eV": -0.038, "slab_gap_eV": 0.047, "highest_filled_state_shares": {"O": 0.96, "Si": 0.0, "Hf": 0.04, "W": 0.0, "Ce": 0.0}, "lowest_empty_state_shares": {"O": 0.04, "Si": 0.0, "Hf": 0.0, "W": 0.0, "Ce": 0.96}, "threshold_shift_V": -1.39, "largest_force_left_eV_per_angstrom": 0.085, "dopants": {"Ce": {"effective_coordination_number": 4.43, "oxygen_bond_angstrom": 2.224, "share_of_its_oxygens_on_Si": 0.5, "share_of_its_oxygens_on_Hf": 0.1}, "W": {"effective_coordination_number": 4.42, "oxygen_bond_angstrom": 1.82, "share_of_its_oxygens_on_Si": 0.08, "share_of_its_oxygens_on_Hf": 0.65}}, "Si_O_Si_bridges": 44, "oxygens_on_one_Si": 8, "O_O_bonds": 0}, "structure_from_the_learned_potentials": {"cell_angstrom": [10.5, 10.5, 31.0], "elements": "O Si Si Si O O O Si O O O Si Si O Si O Si Si Si O Si O O Si O O O Si Si O O O O O Si O O Si O O Si O O O O Si O O Si O O O O Si O Si O O O Si Si O O Si O O O O O O O O O O O O O O O Hf O O O Hf O O O Hf O O Hf O Hf O O O O Hf O O O Hf O O Hf O O Hf Hf Hf O O O Hf O Hf O O O O O Hf Hf Hf Hf O O O Hf Hf O O Hf O O O Hf Hf Hf O Hf O O O O W O O O W O O O O O O O O W O O O O O O W O W W O Ce O O Ce", "tags": "001111000001101110010001101001100011101001111100110101001111100011011110122121111112121212212111211222211221211221212212121221111222122211212221111111111111111111111111111111", "positions_angstrom": [[3.377, 3.662, 6.149], [4.443, 4.417, 7.133], [6.951, 6.277, 9.352], [3.383, 2.445, 11.41], [7.598, 6.608, 13.184], [2.326, 7.502, 12.084], [4.053, 10.207, 8.598], [3.452, 9.07, 7.595], [10.32, 10.194, 5.963], [0.429, 7.787, 7.246], [9.6, 4.135, 7.461], [5.546, 9.124, 12.087], [4.692, 0.383, 9.858], [0.727, 4.237, 5.506], [4.312, 4.919, 14.664], [3.715, 1.628, 10.063], [0.721, 7.789, 11.619], [1.226, 7.245, 8.594], [0.24, 4.218, 8.579], [3.7, 5.908, 13.511], [5.361, 7.169, 7.078], [0.87, 9.965, 8.418], [9.397, 2.346, 5.472], [8.536, 6.117, 11.95], [0.776, 1.289, 10.245], [4.699, 8.564, 6.691], [9.878, 4.456, 17.147], [9.644, 3.925, 5.874], [10.428, 0.563, 9.093], [3.163, 1.388, 12.592], [8.975, 0.082, 9.812], [4.219, 6.012, 7.01], [7.773, 5.666, 8.105], [6.551, 6.678, 6.086], [0.559, 2.71, 10.991], [4.591, 3.523, 11.386], [8.15, 2.652, 13.907], [0.819, 9.331, 6.918], [0.538, 3.333, 14.95], [2.749, 7.837, 8.433], [1.814, 3.294, 6.352], [7.959, 6.743, 10.532], [2.016, 3.319, 11.281], [0.896, 6.682, 15.864], [4.981, 9.541, 13.551], [3.73, 6.641, 12.066], [6.019, 4.172, 6.74], [0.948, 5.666, 8.691], [7.591, 0.421, 10.644], [6.281, 0.666, 9.68], [9.992, 1.498, 7.84], [0.672, 9.27, 12.288], [1.41, 1.772, 5.942], [4.586, 4.568, 10.129], [2.364, 9.515, 6.467], [7.235, 5.285, 6.596], [5.094, 7.553, 11.918], [10.245, 3.697, 9.996], [0.671, 7.817, 10.009], [8.566, 2.908, 12.398], [7.119, 5.858, 14.575], [4.112, 3.984, 8.658], [5.928, 7.349, 8.605], [10.37, 1.303, 6.258], [6.092, 5.082, 9.999], [10.17, 2.545, 12.301], [1.483, 3.366, 7.95], [7.028, 9.671, 11.622], [4.445, 9.882, 11.127], [7.805, 1.827, 11.433], [3.644, 5.767, 10.703], [8.346, 4.826, 5.479], [0.05, 0.442, 20.469], [3.391, 5.334, 23.71], [10.39, 0.083, 23.707], [5.391, 9.142, 20.618], [6.89, 7.861, 23.52], [7.325, 4.221, 20.404], [7.656, 2.849, 17.27], [0.967, 9.52, 19.388], [9.82, 6.082, 19.1], [4.824, 0.072, 17.967], [4.288, 5.819, 19.266], [10.391, 3.86, 25.096], [9.488, 1.268, 16.054], [8.639, 2.566, 25.468], [8.495, 1.639, 21.791], [1.64, 1.197, 23.99], [5.031, 2.897, 18.196], [5.14, 7.819, 25.476], [3.391, 3.859, 25.093], [7.986, 9.468, 21.013], [5.142, 1.196, 23.99], [5.772, 1.253, 16.028], [1.843, 6.018, 21.784], [3.138, 0.491, 20.138], [3.389, 2.608, 23.507], [8.529, 0.354, 19.766], [3.468, 3.481, 14.365], [1.644, 5.006, 25.527], [3.39, 0.081, 23.704], [8.64, 6.452, 24.007], [1.64, 2.566, 25.461], [9.341, 2.335, 19.366], [8.939, 9.992, 16.505], [8.641, 10.263, 25.524], [10.391, 5.336, 23.715], [6.968, 7.84, 21.378], [10.39, 9.116, 25.103], [3.674, 4.382, 18.123], [0.436, 8.114, 20.545], [5.141, 2.565, 25.462], [10.383, 2.611, 23.509], [8.995, 3.164, 15.611], [5.141, 5.005, 25.526], [10.435, 6.343, 21.159], [10.382, 7.863, 23.521], [8.638, 7.82, 25.482], [5.146, 1.308, 21.88], [6.889, 2.609, 23.508], [6.706, 1.532, 19.678], [8.64, 1.199, 23.993], [6.624, 2.697, 21.411], [5.143, 6.448, 24.004], [6.892, 3.858, 25.095], [7.466, 0.13, 17.852], [4.858, 3.838, 21.61], [1.637, 1.789, 21.935], [3.774, 5.488, 21.128], [3.391, 9.114, 25.099], [6.893, 5.334, 23.712], [1.642, 10.261, 25.521], [10.328, 2.354, 21.275], [5.14, 10.261, 25.522], [1.638, 7.82, 25.474], [8.642, 5.007, 25.528], [8.712, 4.192, 19.082], [3.456, 2.275, 21.346], [6.891, 9.114, 25.102], [8.578, 6.63, 21.879], [1.641, 6.449, 24.004], [6.892, 0.081, 23.707], [3.388, 7.859, 23.519], [10.141, 4.293, 20.76], [8.444, 4.48, 11.935], [2.123, 2.6, 15.262], [2.929, 8.626, 15.186], [2.47, 2.819, 16.956], [7.399, 9.583, 15.294], [1.456, 8.605, 16.237], [6.499, 6.953, 15.626], [2.915, 3.673, 19.995], [4.009, 5.158, 16.225], [1.828, 9.952, 17.353], [7.223, 5.267, 17.805], [2.07, 0.869, 14.933], [10.07, 6.728, 12.108], [8.354, 5.039, 15.144], [7.081, 7.028, 17.66], [0.07, 9.226, 15.34], [0.868, 7.824, 17.936], [5.238, 6.627, 21.862], [5.547, 8.101, 17.622], [9.734, 9.827, 18.391], [8.644, 7.687, 17.08], [4.223, 9.722, 19.453], [5.877, 4.804, 14.298], [6.298, 1.698, 17.664], [0.328, 5.992, 17.492], [2.988, 8.489, 19.261], [5.5, 9.348, 15.774], [7.216, 7.299, 19.442], [1.773, 5.249, 18.081], [2.551, 9.936, 13.122]]}, "structure_after_r2SCAN": {"cell_angstrom": [10.5, 10.5, 31.0], "elements": "O Si Si Si O O O Si O O O Si Si O Si O Si Si Si O Si O O Si O O O Si Si O O O O O Si O O Si O O Si O O O O Si O O Si O O O O Si O Si O O O Si Si O O Si O O O O O O O O O O O O O O O Hf O O O Hf O O O Hf O O Hf O Hf O O O O Hf O O O Hf O O Hf O O Hf Hf Hf O O O Hf O Hf O O O O O Hf Hf Hf Hf O O O Hf Hf O O Hf O O O Hf Hf Hf O Hf O O O O W O O O W O O O O O O O O W O O O O O O W O W W O Ce O O Ce", "tags": "001111000001101110010001101001100011101001111100110101001111100011011110122121111112121212212111211222211221211221212212121221111222122211212221111111111111111111111111111111", "positions_angstrom": [[3.377, 3.662, 6.149], [4.443, 4.417, 7.133], [6.971, 6.293, 9.351], [3.415, 2.459, 11.393], [7.66, 6.721, 13.118], [2.387, 7.53, 12.075], [4.053, 10.207, 8.598], [3.452, 9.07, 7.595], [10.32, 10.194, 5.963], [0.429, 7.787, 7.246], [9.6, 4.135, 7.461], [5.598, 9.156, 12.066], [4.706, 0.402, 9.845], [0.727, 4.237, 5.506], [4.45, 5.029, 14.663], [3.714, 1.635, 10.043], [0.793, 7.822, 11.618], [1.226, 7.245, 8.594], [0.24, 4.218, 8.579], [3.796, 5.945, 13.472], [5.361, 7.169, 7.078], [0.87, 9.965, 8.418], [9.397, 2.346, 5.472], [8.601, 6.164, 11.925], [0.788, 1.292, 10.235], [4.699, 8.564, 6.691], [10.038, 4.713, 17.116], [9.644, 3.925, 5.874], [10.428, 0.563, 9.093], [3.248, 1.406, 12.583], [8.979, 0.114, 9.813], [4.219, 6.012, 7.01], [7.773, 5.666, 8.105], [6.551, 6.678, 6.086], [0.576, 2.71, 10.988], [4.621, 3.53, 11.36], [8.244, 2.755, 13.954], [0.819, 9.331, 6.918], [0.752, 3.516, 14.933], [2.749, 7.837, 8.433], [1.814, 3.294, 6.352], [8.014, 6.762, 10.495], [2.037, 3.309, 11.287], [1.103, 6.934, 15.859], [5.088, 9.577, 13.538], [3.79, 6.672, 12.035], [6.019, 4.172, 6.74], [0.948, 5.666, 8.691], [7.607, 0.481, 10.648], [6.291, 0.726, 9.684], [9.992, 1.498, 7.84], [0.787, 9.311, 12.288], [1.41, 1.772, 5.942], [4.61, 4.583, 10.116], [2.364, 9.515, 6.467], [7.235, 5.285, 6.596], [5.139, 7.594, 11.868], [10.257, 3.694, 9.995], [0.702, 7.841, 10.01], [8.605, 2.958, 12.425], [7.276, 6.012, 14.557], [4.112, 3.984, 8.658], [5.928, 7.349, 8.605], [10.37, 1.303, 6.258], [6.115, 5.099, 10.003], [10.199, 2.556, 12.304], [1.483, 3.366, 7.95], [7.068, 9.706, 11.59], [4.481, 9.917, 11.127], [7.826, 1.87, 11.466], [3.668, 5.785, 10.683], [8.346, 4.826, 5.479], [0.299, 0.693, 20.458], [3.658, 5.609, 23.7], [10.657, 0.358, 23.696], [5.651, 9.41, 20.689], [7.156, 8.136, 23.509], [7.565, 4.471, 20.386], [7.861, 3.05, 17.214], [1.241, 9.767, 19.421], [10.085, 6.335, 19.112], [5.112, 0.283, 18.051], [4.494, 6.044, 19.216], [10.658, 4.135, 25.085], [9.75, 1.477, 16.036], [8.906, 2.841, 25.457], [8.749, 1.901, 21.767], [1.907, 1.471, 23.979], [5.246, 3.127, 18.122], [5.406, 8.093, 25.465], [3.658, 4.133, 25.082], [8.262, 9.708, 20.96], [5.409, 1.47, 23.979], [5.994, 1.402, 16.033], [2.117, 6.278, 21.768], [3.341, 0.752, 20.186], [3.656, 2.882, 23.496], [8.803, 0.6, 19.726], [3.675, 3.549, 14.39], [1.911, 5.281, 25.516], [3.657, 0.355, 23.693], [8.907, 6.727, 23.996], [1.906, 2.841, 25.45], [9.608, 2.59, 19.343], [9.204, 10.208, 16.496], [8.908, 10.538, 25.513], [10.658, 5.611, 23.704], [7.248, 8.089, 21.372], [10.656, 9.39, 25.092], [3.843, 4.587, 18.139], [0.686, 8.381, 20.576], [5.407, 2.84, 25.451], [10.65, 2.886, 23.498], [9.194, 3.355, 15.595], [5.408, 5.28, 25.515], [10.704, 6.598, 21.169], [10.648, 8.137, 23.51], [8.904, 8.094, 25.471], [5.404, 1.576, 21.845], [7.156, 2.884, 23.497], [6.967, 1.781, 19.634], [8.907, 1.474, 23.982], [6.887, 2.948, 21.407], [5.409, 6.722, 23.993], [7.159, 4.133, 25.084], [7.749, 0.354, 17.809], [5.118, 4.105, 21.579], [1.889, 2.045, 21.935], [4.046, 5.767, 21.111], [3.657, 9.389, 25.088], [7.159, 5.609, 23.701], [1.908, 10.536, 25.51], [10.589, 2.605, 21.269], [5.406, 10.536, 25.511], [1.904, 8.094, 25.463], [8.909, 5.282, 25.517], [8.981, 4.444, 19.114], [3.703, 2.544, 21.362], [7.157, 9.388, 25.091], [8.841, 6.889, 21.87], [1.907, 6.723, 23.993], [7.158, 0.356, 23.696], [3.655, 8.134, 23.508], [10.375, 4.547, 20.779], [8.506, 4.529, 11.932], [2.302, 2.724, 15.291], [3.188, 8.8, 15.235], [2.634, 2.933, 16.985], [7.673, 9.748, 15.263], [1.736, 8.832, 16.331], [6.748, 7.138, 15.61], [3.133, 3.902, 19.984], [4.112, 5.332, 16.195], [2.144, 10.202, 17.396], [7.45, 5.477, 17.792], [2.263, 0.986, 14.923], [10.14, 6.764, 12.095], [8.549, 5.198, 15.044], [7.364, 7.232, 17.641], [0.401, 9.483, 15.37], [1.184, 8.031, 17.982], [5.502, 6.896, 21.832], [5.85, 8.339, 17.562], [10.036, 10.052, 18.364], [8.964, 7.839, 17.06], [4.467, 10.001, 19.546], [6.022, 4.966, 14.329], [6.517, 1.911, 17.67], [0.51, 6.232, 17.461], [3.274, 8.736, 19.304], [5.77, 9.556, 15.764], [7.481, 7.535, 19.412], [1.94, 5.421, 18.014], [2.634, 9.985, 13.199]]}, "run_times": ["melt and quench of 2 cells with the learned potential PET-MAD, 64 runs (174 atoms): 2,205 to 5,605 s each on 4 vCPUs (AMD EPYC, Intel Xeon).", "r²SCAN relaxation, 128 runs (174 atoms): 479 to 16,549 s each on 16 vCPUs (AMD EPYC, Intel Xeon).", "HSE06 single point, 4 runs (174 atoms): 662 to 1,140 s each on 16 vCPUs (AMD EPYC, Intel Xeon)."]}